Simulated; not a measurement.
{"formula": "C12H10CdCl2N6S2", "space_group": "P2/c", "property": "effective masses", "method": {"name": "r²SCAN+rVV10 without spin–orbit coupling or phonons, as the bare bands' conductivity masses, averaged over each edge's carriers at 300 K", "program": "The DFT code and BoltzTraP2 26.3.1"}, "notes": ["A carrier's mass is the harmonic mean over directions.", "The distance to the next band is the least at one k-point, among the states within 0.1 eV of the edge.", "Values are capped at 50 mₑ. A heavier mass is only rough, and the interpolation's noise can make it far too light.", "Coordinates of k are in the reciprocal axes of the conventional cell."], "caution": "Some of these results are doubtful; see the notes after them.", "values": {"electron_mass_mₑ": 2.9, "electron_masses_by_direction_mₑ": {"along c": 1.3, "along b": 4.2, "normal to the bc plane": "over 50"}, "electron_density_of_states_mass_mₑ": 3.1, "effective_density_of_conduction_states_at_300_K_per_cm3": 1.4e+20, "conduction_bottom_at": "zone-boundary point k = (0.5, 0.5, 0)", "distance_to_the_next_conduction_band_eV": 0.03, "hole_mass_mₑ": 6.7, "hole_masses_by_direction_mₑ": {"along b": 2.5, "at 13° from a": 31, "at 13° from the normal to the ab plane": "over 50"}, "hole_density_of_states_mass_mₑ": 8.1, "effective_density_of_valence_states_at_300_K_per_cm3": 5.8e+20, "valence_top_at": "zone-boundary point k = (0.5, 0, 0)", "distance_to_the_next_valence_band_eV": 0.0}, "structure": {"cell": {"a": 14.583, "b": 3.846, "c": 16.332, "beta": 116.4}, "sites": [["Cd", "2e", 0, 0.0154, 0.25], ["C", "4g", 0.1878, 0.0919, 0.597], ["C", "4g", 0.25, 0.1785, 0.3407], ["C", "4g", 0.277, 0.1765, 0.6725], ["C", "4g", 0.2807, 0.153, 0.0238], ["C", "4g", 0.3703, 0.0913, 0.6727], ["C", "4g", 0.3723, -0.0729, 0.597], ["N", "4g", 0.1675, 0.0537, 0.3056], ["N", "4g", 0.1924, 0.0694, 0.0258], ["N", "4g", 0.4597, 0.1379, 0.7549], ["H", "4g", 0.1125, 0.1457, 0.5919], ["H", "4g", 0.1255, 0.1483, 0.9709], ["H", "4g", 0.2754, 0.3, 0.7315], ["H", "4g", 0.2753, 0.2859, 0.9634], ["H", "4g", 0.4442, -0.1428, 0.5968], ["S", "4g", 0.3643, 0.337, 0.3901], ["Cl", "4g", 0.0125, 0.4755, 0.8729]], "relaxed_in": "r²SCAN+rVV10", "starting_structure": "a measured one from the Crystallography Open Database"}, "ground_state": {"method": "r²SCAN+rVV10", "program": "dft", "energy_above_hull_meV_per_atom": 295, "magnetic_order": "none"}, "notes_on_the_results": {"notes": ["Electrons, whose edge lies at the zone-boundary point k = (0.5, 0.5, 0): 1.26 mₑ along c, 4.19 along b and 75 normal to the bc plane, with a harmonic mean of 2.87. Their density-of-states mass, with all bands and valleys, is 3.15 mₑ. At the edge's own wavevector, the next band lies 0.21 eV higher. Among the states within 0.1 eV of the edge, that vertical distance falls to about 0.03 eV.", "Holes, whose edge lies at the zone-boundary point k = (0.5, 0, 0): 2.53 mₑ along b, 31.4 at 13° from a and 56 at 13° from the normal to the ab plane, with a harmonic mean of 6.73. Their density-of-states mass, with all bands and valleys, is 8.13 mₑ. At the edge's own wavevector, the next band lies 0.01 eV lower. Among the states within 0.1 eV of the edge, that vertical distance falls to zero.", "The gap of these bands, 0.47 eV, is well under HSE06's with spin–orbit coupling, 1.14, so their edges may be other states than the real ones, or have other shapes.", "A check of the slopes at some points suggests that the interpolation makes the electrons about 8% too heavy.", "The remaining notes are on the crystal's structure and ground state.", "The crystal's relaxation moved far from the starting structure.", "In r²SCAN+rVV10, a gap as narrow as this crystal's is often half the real one, or less."], "on_the_method": {"known_error": "We have no test on bands as narrow as its holes', whose masses depend strongly on the functional, and whose real carriers often hop as small polarons."}}, "run_times": {"this_property": ["r²SCAN+rVV10 single point with band energies, 7 runs (66 atoms, 32 k-points): from 14 s (bands at 1 k-point) to 1.9 min (bands at 320 k-points) on 16 vCPUs (AMD EPYC), summing to 7.4 min.", "BoltzTraP2, band interpolation and Boltzmann transport (66 atoms, 10 bands, 298 irreducible k-points): 15 s on 4 vCPUs (AMD EPYC).", "Together these used 2.0 vCPU-hours."]}}